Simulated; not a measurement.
{"formula": "Zn3WN4", "space_group": "Pmn2_1", "property": "point defect", "of": {"defect": "O on N's site", "site": ["N", "2a", 0, 0.8292, 0.1498]}, "method": {"name": "HSE06 supercell at one k-point, with the atoms held where r²SCAN left them after a search in PBEsol, and corrected for its size", "program": "VASP 6.6.1, with our DFT code for the band gap and the permittivities, and pydefect 0.10.1 for the correction", "known_error": "Twenty donors' levels were 0.13 eV from measured ones on average, but the eight deeper than 0.1 eV were 0.3 off and the worst 1.2."}, "notes": ["VASP then ran HSE06 on four of the defect's structures and on the perfect cell, with the atoms held. Those are the states that were stable in r²SCAN or might become so, and the hybrid hasn't tested any other charge. The valence-band top is the perfect cell's highest level, moved by r²SCAN's step from its k-point to the true top, and the gap of 3.8 eV is HSE06's by our DFT code. These values leave out spin–orbit coupling, which hardly changes the ground state's gap.", "Only the nearest neighbours are listed, so longer bonds may be left out.", "The remaining notes are on the crystal's structure and ground state.", "The gap in r²SCAN is typically 20 to 30% too narrow, by our tests."], "caution": "Some of these results are doubtful; see the notes after them.", "structure": {"cell": {"a": 6.514, "b": 5.634, "c": 5.309}, "sites": [["Zn", "2a", 0, 0.1676, 0], ["Zn", "4b", 0.2487, 0.3324, 0.4993], ["W", "2a", 0, 0.83, 0.5], ["N", "2a", 0, 0.1433, 0.6163], ["N", "2a", 0, 0.8292, 0.1498], ["N", "4b", 0.2366, 0.6735, 0.6159]], "relaxed_in": "r²SCAN", "starting_structure": "a calculated one from the Materials Project"}, "values": {"host_band_gap_eV": 3.84, "stable_charges": [1, 0, -1], "transition_levels": [{"charges": "+1/0", "above_valence_band_eV": 3.2, "below_conduction_band_eV": 0.64}, {"charges": "0/-1", "above_valence_band_eV": 3.65, "below_conduction_band_eV": 0.2}]}, "ground_state": {"method": "r²SCAN", "program": "our DFT code", "energy_above_hull_meV_per_atom": 0, "magnetic_order": "none"}, "notes_on_the_results": {"notes": ["Charges from +1 to −1 were calculated, in a supercell of 64 atoms whose images lie 10.1 Å apart. There, at one mean-value k-point, away from Γ, VASP relaxed 14 defect structures with PBEsol, and then, with r²SCAN, the best at each charge that the defect held. A relaxation stops, often at its first step in the second functional, once it is predicted to gain under 4 meV more in the first or 8 meV in the second, and that gain is counted. One that runs out of steps may have up to 50 meV left. The size correction (after Kumagai and Oba) uses a static permittivity of 11.4 to 13.6 by axis. Of three sites it is on the one that is lowest at a charge of +1, by 0.02 and 0.06 eV in PBEsol. Its other charges were started only there, and on another site its levels may differ.", "As the Fermi level rises through the gap, the defect's charge goes from +1 to 0, then −1. (+1/0) lies 3.20 eV above the valence-band top and 0.64 eV below the conduction-band bottom. (0/−1) lies 3.65 eV above the valence-band top and 0.20 eV below the conduction-band bottom.", "Counting from the valence-band top, the study from r²SCAN's energies, in the same gap, has (+1/0) at 3.10 eV; (0/−1) unsettled at 3.63 eV. That study's energy at a charge of 0 isn't plain r²SCAN's, whose self-interaction tends to spread a carrier. The trapped electron's energy is taken from its orbital, as calculated in the same structure without that carrier.", "At a charge of +1, it has 1 W at 1.88 Å and 3 Zn at 2.15 to 2.21 Å, where N had 1 W at 1.86 Å and 3 Zn at 2.04 to 2.07 Å. At a charge of 0, with one unpaired electron and 77% of the atoms' spin on one W, it has 1 W at 1.95 Å and 3 Zn at 2.06 to 2.21 Å, where N had 1 W at 1.86 Å and 3 Zn at 2.04 to 2.07 Å. At a charge of −1, it has 1 W at 1.95 Å and 2 Zn at 1.97 Å, where N had 1 W at 1.86 Å and 3 Zn at 2.04 to 2.07 Å (of which 1 Zn is now 2.72 Å away), and lies 0.9 Å off the site.", "With self-interaction taken out, the study in r²SCAN traps an electron 0.75 eV from the conduction-band bottom, at a charge of 0. Methods can differ by half an eV or more on such a carrier, even on one structure.", "HSE06 often makes so wide a gap too narrow, by a few tenths of an eV or, in the widest, by over 2 eV, so levels may lie further from one edge or both than is given, and one just inside the true gap may be missed."]}, "run_times": {"this_property": ["Our DFT code, r²SCAN single point (16 atoms, 48 k-points): 11 s on 4 vCPUs (AMD EPYC).", "Our DFT code, HSE06 single point with band energies (16 atoms, 54 k-points, bands at 6 k-points): 1.8 min on 16 vCPUs (AMD EPYC).", "Our DFT code, r²SCAN single point with band energies (16 atoms, 108 k-points, bands at 4 k-points): 21 s on 4 vCPUs (AMD EPYC).", "Our DFT code, r²SCAN DFPT Γ-point phonons, permittivity and Born charges with their ground state (16 atoms, 48 k-points, further k-points of its own for the field's response): 45 s on 16 vCPUs (AMD EPYC).", "pydefect, finite-size charge corrections, 20 runs: 1 to 3 s each on 4 vCPUs, summing to 50 s.", "Its runs, timed or not, include those on the perfect crystal, and the semilocal search for the defect's structures."]}}